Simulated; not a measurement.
{"formula": "KBaRhF6", "space_group": "F-43m", "property": "orbital make-up of the electronic states", "method": {"name": "r²SCAN, with Löwdin's projections of the states", "program": "our DFT code", "known_error": "In our tests on 61 crystals, our DFT code and VASP agreed within 0.05 eV on a centre and 1 point on a share nine times in ten, but another choice of orbitals often changes a share by 10 to 60% of itself, and typically moves a centre by 0.1 eV, or by 0.3 for an early metal's d and 0.7 for a metal's p."}, "notes": ["Our DFT code projects the states on free atoms' orbitals, made orthogonal by Löwdin's method, and our own script averages over energy, so counts and shares are approximate.", "A shell's centre is the mean energy of the middle 80% of its filled states, over all its element's atoms, and its marks are the means around their 10% and 90% points. Its count includes its share of the bonds, so a formally empty shell has one too.", "What a shell has below the lowest energy that is counted, as in the 2s bands of N, O and F, is left out, so its count can be short.", "Energies are from the valence-band top, and states are counted down to −12 eV, or −17 for K 3p and Ba 5p. A shell may have gaps between its marks, so its centre is a mean and needn't be a level. Weight in a distant band can pull a mark far out, and the centre too.", "The shares of the highest filled and the lowest empty state are means over any states that are degenerate with them. Those within 0.3 eV can differ, since a flatter band nearby can outweigh that state.", "The rest of the states lies in shells that aren't named, such as most elements' outer s, or in no orbital, as between the atoms. Most metals' empty p shells aren't projected on, so their neighbours' counts and shares take in part of that weight.", "The empty d shell of Ba is projected on for the shares, and not for the counts.", "The d shell of Ba is wide enough to take in part of the neighbours' states, so its weight in the filled states can be too high.", "These states are calculated without spin–orbit coupling, which would split Ba 5p.", "The remaining notes are on the crystal's structure and ground state.", "In our tests on compounds of Rh, Ir, Pd, Pt or Au with oxygen or a halogen, the gap in r²SCAN was typically 30 to 50% narrower than HSE06's, which may itself be too wide."], "structure": {"cell": {"a": 8.145}, "sites": [["K", "4a", 0, 0, 0], ["Ba", "4b", 0.5, 0.5, 0.5], ["Rh", "4c", 0.25, 0.25, 0.25], ["F", "24g", 0.008, 0.25, 0.25]], "relaxed_in": "r²SCAN", "starting_structure": "a calculated one, made by putting other elements into a structure from the Materials Project or the Crystallography Open Database and relaxing it with the learned potential PET-OMat"}, "values": {"filled_shells": {"K 3p": {"electrons_per_atom": 6.0, "centre_eV": -12.1, "lower_mark_eV": -12.1, "upper_mark_eV": -12.0}, "Ba 5p": {"electrons_per_atom": 6.0, "centre_eV": -11.42, "lower_mark_eV": -11.5, "upper_mark_eV": -10.7}, "Rh 4d": {"electrons_per_atom": 7.1, "centre_eV": -1.98, "lower_mark_eV": -5.8, "upper_mark_eV": -0.1}, "F 2p": {"electrons_per_atom": 5.6, "centre_eV": -4.11, "lower_mark_eV": -5.6, "upper_mark_eV": -2.8}}, "shares_within_0.3_eV_of_the_valence_band_top_percent": {"Rh 4d": 73, "F 2p": 25, "Ba 5d": 1, "the rest": 1}, "shares_within_0.3_eV_of_the_conduction_band_bottom_percent": {"Rh 4d": 65, "F 2p": 28, "Ba 5d": 1, "the rest": 5}, "shares_of_the_highest_filled_state_percent": {"Rh 4d": 71, "F 2p": 28, "the rest": 1}, "shares_of_the_lowest_empty_state_percent": {"Rh 4d": 67, "F 2p": 25, "Ba 5d": 2, "the rest": 6}}, "ground_state": {"method": "r²SCAN", "program": "our DFT code", "energy_above_hull_meV_per_atom": 4, "magnetic_order": "none"}, "notes_on_the_results": {"notes": ["The highest energy at which K 3p holds most of the states is −11.99 eV, and the next band begins 0.40 eV above that. The highest energy at which Ba 5p holds most of the states is −11.19 eV, and the next band begins 5.00 eV above that."]}, "run_times": {"this_property": ["Our DFT code, r²SCAN single point with density of states, 2 runs (9 atoms, 6×6×6 k-mesh, 12×12×12 k-mesh for the density of states): 45 to 46 s each on 4 vCPUs (Intel Xeon).", "Of these, the runs added for the analysis of the shells (methods run: r²SCAN) used 3.0 vCPU-minutes.", "Of these, the runs added for the analysis of the band edges (methods run: r²SCAN) used 3.1 vCPU-minutes.", "A calculation may also rest on runs that weren't added for it."]}}